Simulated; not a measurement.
{"formula": "LaMgNiZn2", "space_group": "Imm2", "property": "optical response and colour of a metal", "method": {"name": "r²SCAN", "program": "dft", "known_error": "In our tests on 21 metals, its reflectance near 633 nm missed the measured one by 4 percentage points in the median, but by 19 to 28 in copper, TiN and AuAl₂, and in an earlier test by 38 in VN."}, "notes": ["The spectrum is that of independent particles, without local fields or spin–orbit coupling. The free electrons' damping isn't calculated, but taken as 0.1 eV. The transitions between bands are smeared by 0.1 eV, and their lifetimes, which would smooth peaks and dips, are left out.", "A reflectance is a flat surface's at normal incidence, and the colour is that of its mirror reflection in daylight. They and ε are means over polarisations. The film is free-standing and has that mean ε, and the sunlight is AM1.5G. The sphere is far smaller than the wavelength, and a value for a range is a mean over photon energy.", "r²SCAN misplaces the f levels of La, so the transitions from or to them are unreliable.", "The lowest plasmon is taken as the first energy at which ε₁ rises through zero with an ε₂ under 2, or under 5 if that zero is sharp. The strongest peak of energy loss can lie far higher. Over 8 eV ε₁ often grazes zero, so the plasmon can be many eV wide, and another zero could have counted. Its energy hasn't been tested against measurement."], "structure": {"cell": {"a": 3.937, "b": 4.087, "c": 12.079}, "sites": [["La", "2a", 0, 0, 0], ["Mg", "2b", 0, 0.5, 0.2343], ["Ni", "2a", 0, 0, 0.5879], ["Zn", "2a", 0, 0, 0.382], ["Zn", "2b", 0, 0.5, 0.7277]], "relaxed_in": "r²SCAN", "starting_structure": "a calculated one from the Alexandria database"}, "values": {"unscreened_plasma_energy_of_free_electrons_eV": 5.17, "least_unscreened_plasma_energy_over_polarisations_eV": 4.7, "polarisation_of_plasmon_and_onset": "along b", "lowest_plasmon_eV": 12.23, "interband_onset_eV": null, "reflectance_percent": {"450 nm": 62, "550 nm": 62, "633 nm": 59, "650 nm": 59}, "permittivity_at_633_nm": {"ε1": -5.4, "ε2": 18}, "interband_ε2": {"0.5 eV": 83, "0.75 eV": 55, "1 eV": 38, "1.25 eV": 28, "1.5 eV": 17, "2 eV": 18, "3 eV": 9.6, "5 eV": 4.9}, "plasmonic_quality_−ε1/ε2_at_633_nm": 0.3, "colour_CIELAB": {"L*": 83, "a*": -2, "b*": 0, "C*": 2}, "sunlight_absorbed_by_an_opaque_piece_percent": 32, "daylight_through_a_10_nm_film_percent": 24, "width_of_hyperbolic_range_eV": 0.0, "absorption_of_a_small_sphere_in_water_um2_per_um3": {"400 to 700 nm": 18, "700 to 1350 nm": 5.1}, "mean_interband_ε2_from_800_to_2500_nm": 41}, "ground_state": {"method": "r²SCAN", "program": "dft", "energy_above_hull_meV_per_atom": 67, "magnetic_order": "none"}, "notes_on_the_results": {"notes": ["The free electrons' plasma energy is 5.17 eV (5.4 along a, 5.4 along b and 4.7 along c). The plasmon is given for light polarised along b, where the crystal conducts best. With the transitions between bands, the lowest plasmon lies at 12.23 eV, where that polarisation's ε₁ rises through zero and ε₂, with the free electrons' part, is 0.53.", "For light polarised along b, the ε₂ of the transitions between bands is already over 1 at 0.3 eV, the lowest energy that is looked at, so no onset is given. A clear window, in which it stays under 1 just above the plasmon, is looked for only where the plasmon lies under 5 eV.", "At 633 nm, by axis, ε is −8.7 + 18i along a, −9.1 + 18i along b and 1.7 + 19i along c. Depending on the polarisation, it reflects 63% along a, 64% along b and 51% along c, a contrast of 13 points.", "The absorption of a small sphere of it in water has no strong, clear peak between 0.5 and 5 eV, but rises to 109 μm² per μm³ by 5 eV. The sphere's plasmon needs ε₁ near −3.5 and a small ε₂.", "From 1.76 eV to 2.05 eV, ε₁ is negative for one polarisation and positive for another, and that is the widest of several such stretches. But to count as hyperbolic it has to be larger in size than ε₂ in both, and no such range is 0.05 eV wide. Within that stretch it comes nearest at 1.88 eV, where ε is −9.1 + 18i along a, −9.6 + 17i along b and 2.1 + 16i along c."]}, "run_times": {"this_property": ["r²SCAN single point with independent-particle optics (5 atoms, 648 k-points, 324-point k-mesh for the optics, 80 bands, k·p interpolation between the k-points): 56 s on 4 vCPUs (AMD EPYC)."]}}